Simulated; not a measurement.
{"formula": "IrGa3", "space_group": "P4_2/mnm", "property": "vacancy", "of": {"defect": "Ir vacancy", "charge": 0}, "method": {"name": "r²SCAN supercell, relaxed in a fixed cell", "program": "dft", "known_error": "In 25 pure metals the vacancy's energy was 0.3 eV from the measured one on average and up to 1.1 eV off, and five vacancies other than O's in compounds with a gap were 0.2 to 1.1 eV too low; no alloy or metallic compound was checked, and of magnetic compounds only two oxides, whose O vacancies were 0.3 and 0.9 eV too high."}, "notes": ["It is in a supercell of 64 atoms that repeats every 11.3 Å.", "In the compound the chemical potential of Ir is at most its element's, and wherever it is lower, the vacancy costs less by as much.", "Only the neutral defect was calculated, though in a crystal with a gap a charged one may cost less.", "The values leave out spin–orbit coupling.", "The remaining notes are on the crystal's structure and ground state.", "In an intermetallic compound, boride, carbide or silicide of a transition metal, the gap in r²SCAN can be too wide as well as too narrow.", "With spin–orbit coupling a gap in r²SCAN is usually too narrow, so it needn't be nearer the real one than the gap without."], "caution": "Some of these results are doubtful; see the notes after them.", "structure": {"cell": {"a": 6.519, "c": 6.61}, "sites": [["Ir", "4f", 0.1603, 0.1603, 0], ["Ga", "4c", 0, 0.5, 0], ["Ga", "8j", 0.3623, 0.3623, 0.2414]], "relaxed_in": "r²SCAN", "starting_structure": "a calculated one from the Materials Project"}, "values": {"formation_energy_with_its_atom_put_in_its_element_eV": 1.5, "the_same_with_no_atom_moved_eV": 3.33, "element_as": "fcc Ir (space group Fm-3m)", "change_of_net_moment_muB": null}, "ground_state": {"method": "r²SCAN", "program": "dft", "energy_above_hull_meV_per_atom": 31, "magnetic_order": "none"}, "notes_on_the_results": {"notes": ["Another defect let the crystal relax to a form that is 6 meV per atom lower, so the crystal is unstable at 0 K, and these numbers are for the undistorted form.", "The energy with no atom moved is rough, since it adds the gain by relaxing as found on the relaxation's coarser k-points.", "Relaxing moves the nearest atoms: 8 Ga by 0.06 to 0.28 Å inwards. The distances that shorten by 0.4 Å or more, to under 3.6 Å, are 4 Ga–Ga from 3.05 to 2.64 Å and 2 Ga–Ga from 3.42 to 2.91 Å.", "It has no moment in this cell, where both spins share an odd number of electrons equally, though a lone vacancy would have at least one unpaired. The crystal's gap in r²SCAN is 0.19 eV, and the vacancy leaves 1.0 electrons in it, about 0.1 eV above the valence band, and 1.0 empty states in it, about 0.1 eV above the valence band.", "The final run's finer k-points raised the vacancy's energy by 0.08 eV, which is included. A learned potential (PET-OMat) gave DFT its first guess, and found no other low minimum by pushing the atoms around this vacancy. From the undistorted crystal, DFT reached the same energy.", "The remaining notes are on the crystal's structure and ground state.", "Another structure of this formula, one built by analogy with a form of IrIn₃, in space group Pnma, lies 23 meV per atom below the crystal.", "Spin–orbit coupling takes the ground state's density of states at the Fermi level from 0.00 to 0.03 per eV per atom."]}, "run_times": {"this_property": ["The learned potential PET-OMat, relaxations of a supercell with a vacancy (63 atoms, 1 defect position): 80 s on 16 vCPUs (AMD EPYC).", "r²SCAN relaxation in a fixed cell, 3 runs (2×2×2 k-mesh): from 47 s (63 atoms, 9 steps) to 63 s (64 atoms, 7 steps) on 16 vCPUs (Intel Xeon), summing to 2.7 min.", "r²SCAN single point, 6 runs: from 45 s (63 atoms, 2×2×2 k-mesh, spin-polarised) to 75 s (63 atoms, 32 k-points) on 16 vCPUs (Intel Xeon), summing to 5.6 min.", "r²SCAN single point, 2 runs: 10 s (16 atoms, 32 k-points) and 45 s (63 atoms, 2×2×2 k-mesh) on 4 vCPUs (Intel Xeon).", "Together these used 2.6 vCPU-hours.", "Its runs, timed or not, include those on the perfect crystal, but not any shared ones behind its element's energy."]}}